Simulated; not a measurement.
{"material": "amorphous Y₀.₆Ca₀.₄O₁.₃ on GaN", "family": "amorphous insulators on GaN and silicon carbide", "design": {"channel": "GaN", "host": "Y", "guest": "Ca", "share": 0.4, "nitrogen": 0}, "what": "one cell of amorphous Y₀.₆Ca₀.₄O₁.₃", "formula": "Ca17Y26O56", "method": "Quenched from the melt with the learned potential PET-MAD, which also gave the vibrations, and relaxed with its cell in r²SCAN (our DFT code). The gap with vibrations is from one snapshot, so its difference from the gap at rest is noisy. A gap is at Γ. It passes over one filled level for every 20 anions, and up to as many empty ones that are spread over fewer than ten atoms. The optical permittivity is from r²SCAN in VASP.", "check_against_measurements": {"summary": "Barriers for holes were compared with 18 photoemission values from three groups, mostly of simple oxides on GaN. A change of insulator within one group's values was 0.63 eV off, against 1.03 eV for predicting no change, but among the metal oxides alone it was hardly better than predicting no change. Barriers for electrons failed the same check (1.6 eV off, no better than no change), and oxynitrides, the interface's own dipole and the other properties are unchecked.", "properties": {"barrier for holes": {"bar": "missed, with an error in a change of 0.63 eV, where 0.5 was allowed and predicting no change gives 1.03", "least_change_taken_as_resolved": "0.65 eV"}}, "failed": {"barrier for electrons": "an error in a change of 1.63 eV, against a bar of 0.50 and 1.60 for predicting no change"}}, "known_limit": "Against 12 measured cases on GaN and SiC, ten of this method's conduction edges were within about 0.8 eV, as often high as low. MgO's was about 3 eV too low, and that of an oxide of Al and Ti 1.5 eV too high. So a change in the barrier for electrons between insulators was no better than predicting none.", "caveats": ["By our own rule, a cell is partly crystallised if its cations' strongest Bragg peak is over half a perfect crystal's. Glassy ones have 0.15 to 0.4 of it, and some lie between.", "The hybrid's gaps of these glasses can miss those of real films by about 2 eV either way. Silica's is 9.9 eV against a measured 8.9 (Afanas'ev and Stesmans, 2000), and MgO's barriers on GaN are 2.3 eV for holes and 0.1 for electrons, against a measured 1.2 and 2.8 (Supardan and colleagues, 2019)."], "quench_ps": 13.8, "partly_crystallised": false, "density_g_cm3": 4.132, "optical_permittivity_zz": 3.578, "gap_ev": {"r2scan": 3.31, "hse06": 4.309, "dielectric_dependent_pbe0": 5.294, "dielectric_dependent_pbe0_with_vibrations": 4.831}, "cations": {"Ca": {"anions_around": 5.353, "median_bond_angstrom": 2.338}, "Y": {"anions_around": 5.846, "median_bond_angstrom": 2.261}}, "largest_force_left_ev_angstrom": 0.018, "structure_from_learned_potential": {"lattice_angstrom": [[11.653, 0.0, 0.0], [0.0, 11.653, 0.0], [0.0, 0.0, 11.653]], "sites_fractional": [["O", 0.0324, 0.2427, 0.4815], ["Ca", 0.8184, 0.2753, 0.068], ["Ca", 0.2531, 0.9947, 0.2505], ["Ca", 0.3606, 0.6472, 0.471], ["O", 0.6628, 0.4532, 0.8765], ["O", 0.839, 0.0975, 0.1822], ["Y", 0.9332, 0.1054, 0.5793], ["Ca", 0.2031, 0.8322, 0.9591], ["Ca", 0.6398, 0.7084, 0.3119], ["Y", 0.4618, 0.9532, 0.5161], ["O", 0.4677, 0.4174, 0.0309], ["O", 0.795, 0.275, 0.3947], ["Ca", 0.5354, 0.598, 0.8164], ["Y", 0.4881, 0.2182, 0.1127], ["O", 0.2511, 0.3748, 0.2701], ["O", 0.1187, 0.8535, 0.3361], ["O", 0.9901, 0.6534, 0.2202], ["O", 0.6938, 0.6817, 0.71], ["Y", 0.6397, 0.4059, 0.3585], ["O", 0.9797, 0.491, 0.4159], ["Y", 0.293, 0.4804, 0.9484], ["Ca", 0.1984, 0.1695, 0.5639], ["O", 0.5964, 0.792, 0.485], ["O", 0.5747, 0.0785, 0.2095], ["O", 0.9732, 0.7579, 0.5662], ["Y", 0.5042, 0.0421, 0.8393], ["O", 0.1942, 0.5679, 0.5686], ["Y", 0.6145, 0.6087, 0.5601], ["O", 0.6028, 0.1722, 0.7588], ["Ca", 0.9542, 0.925, 0.2716], ["O", 0.1851, 0.2736, 0.7246], ["O", 0.7681, 0.5736, 0.3601], ["Y", 0.9292, 0.6769, 0.4017], ["O", 0.6423, 0.027, 0.5067], ["Y", 0.7624, 0.8854, 0.523], ["O", 0.5156, 0.5576, 0.3909], ["O", 0.5605, 0.2378, 0.4273], ["Ca", 0.6537, 0.2369, 0.5912], ["O", 0.9857, 0.3312, 0.1906], ["Y", 0.4767, 0.7758, 0.0381], ["O", 0.5769, 0.9202, 0.9541], ["Y", 0.9902, 0.0397, 0.0299], ["Y", 0.0029, 0.9008, 0.7709], ["O", 0.84, 0.2386, 0.6646], ["Y", 0.878, 0.3893, 0.5472], ["O", 0.7225, 0.4026, 0.1846], ["Ca", 0.2261, 0.1635, 0.8716], ["O", 0.3857, 0.7213, 0.8881], ["O", 0.5318, 0.6429, 0.1618], ["Ca", 0.1415, 0.863, 0.5234], ["O", 0.8095, 0.8155, 0.3503], ["O", 0.4884, 0.3524, 0.2496], ["Y", 0.2813, 0.4314, 0.6722], ["O", 0.1696, 0.5154, 0.8089], ["O", 0.0851, 0.016, 0.6307], ["O", 0.8735, 0.0356, 0.4195], ["O", 0.838, 0.9688, 0.6886], ["O", 0.1888, 0.3242, 0.9771], ["O", 0.6455, 0.6888, 0.9577], ["Ca", 0.6958, 0.0205, 0.0715], ["O", 0.2691, 0.5974, 0.0879], ["O", 0.8454, 0.9564, 0.9424], ["O", 0.4451, 0.6231, 0.6452], ["O", 0.2521, 0.6017, 0.3263], ["O", 0.2892, 0.3385, 0.5052], ["Y", 0.5417, 0.3172, 0.8701], ["Y", 0.382, 0.2456, 0.3661], ["Y", 0.6889, 0.1164, 0.348], ["Y", 0.0602, 0.63, 0.6988], ["O", 0.3289, 0.8222, 0.5259], ["Ca", 0.0406, 0.3548, 0.8307], ["Y", 0.8903, 0.4892, 0.2196], ["O", 0.8451, 0.5411, 0.0384], ["Ca", 0.7928, 0.1339, 0.8246], ["O", 0.4264, 0.9479, 0.7016], ["Ca", 0.7288, 0.8236, 0.8441], ["O", 0.941, 0.4808, 0.7032], ["Ca", 0.8101, 0.5645, 0.8221], ["Y", 0.9512, 0.1956, 0.3144], ["O", 0.4136, 0.4329, 0.7997], ["Y", 0.3929, 0.5142, 0.2184], ["O", 0.0507, 0.8518, 0.0869], ["O", 0.9358, 0.7275, 0.837], ["O", 0.1629, 0.7918, 0.7459], ["O", 0.3311, 0.0705, 0.4375], ["O", 0.6905, 0.4327, 0.5559], ["O", 0.3255, 0.1655, 0.1908], ["Y", 0.1715, 0.7218, 0.2058], ["O", 0.9419, 0.2029, 0.9346], ["O", 0.6537, 0.1954, 0.9921], ["O", 0.4103, 0.1701, 0.9293], ["Y", 0.648, 0.5224, 0.0541], ["Y", 0.1623, 0.4554, 0.413], ["Ca", 0.9209, 0.7198, 0.0352], ["O", 0.1182, 0.9982, 0.8983], ["Y", 0.3454, 0.7756, 0.711], ["O", 0.3129, 0.8481, 0.1226], ["O", 0.0828, 0.0974, 0.2019], ["Y", 0.1675, 0.2676, 0.1491]]}, "structure_after_r2scan": {"lattice_angstrom": [[11.393, 0.085, 0.17], [0.085, 11.475, -0.007], [0.17, -0.007, 11.959]], "sites_fractional": [["O", 0.0265, 0.2405, 0.4856], ["Ca", 0.8291, 0.2757, 0.0738], ["Ca", 0.2571, 0.9951, 0.2483], ["Ca", 0.3565, 0.6568, 0.4672], ["O", 0.6668, 0.4516, 0.8724], ["O", 0.8491, 0.0879, 0.1779], ["Y", 0.9168, 0.0928, 0.5742], ["Ca", 0.2086, 0.8312, 0.9587], ["Ca", 0.6341, 0.7092, 0.3141], ["Y", 0.4569, 0.9548, 0.5201], ["O", 0.4684, 0.4185, 0.0349], ["O", 0.7951, 0.2677, 0.3896], ["Ca", 0.5362, 0.5978, 0.8083], ["Y", 0.4953, 0.2167, 0.1172], ["O", 0.2512, 0.3757, 0.274], ["O", 0.1225, 0.8592, 0.3307], ["O", 0.9781, 0.6677, 0.225], ["O", 0.6945, 0.7003, 0.6829], ["Y", 0.6408, 0.3973, 0.3571], ["O", 0.9783, 0.4871, 0.4108], ["Y", 0.2928, 0.489, 0.9457], ["Ca", 0.1916, 0.1748, 0.5719], ["O", 0.5718, 0.7875, 0.4831], ["O", 0.584, 0.075, 0.2129], ["O", 0.9681, 0.7586, 0.5631], ["Y", 0.5002, 0.0372, 0.8418], ["O", 0.1928, 0.5729, 0.5671], ["Y", 0.6067, 0.599, 0.55], ["O", 0.5996, 0.1702, 0.7652], ["Ca", 0.9464, 0.9117, 0.2683], ["O", 0.1919, 0.2803, 0.728], ["O", 0.7613, 0.5713, 0.3703], ["Y", 0.9233, 0.6735, 0.4063], ["O", 0.6496, 0.0203, 0.5183], ["Y", 0.7473, 0.8575, 0.5486], ["O", 0.5109, 0.555, 0.3873], ["O", 0.5589, 0.2262, 0.4284], ["Ca", 0.6422, 0.229, 0.5941], ["O", 0.9886, 0.3314, 0.1908], ["Y", 0.4813, 0.7741, 0.0335], ["O", 0.5819, 0.921, 0.9551], ["Y", 0.9974, 0.0401, 0.0342], ["Y", 0.0044, 0.9117, 0.7799], ["O", 0.8312, 0.2344, 0.6599], ["Y", 0.8784, 0.3824, 0.5466], ["O", 0.7252, 0.4073, 0.1854], ["Ca", 0.2256, 0.1716, 0.8746], ["O", 0.3879, 0.7213, 0.8854], ["O", 0.5416, 0.6457, 0.1572], ["Ca", 0.1322, 0.8734, 0.5143], ["O", 0.7976, 0.8154, 0.3693], ["O", 0.4923, 0.3489, 0.251], ["Y", 0.2898, 0.4405, 0.671], ["O", 0.1713, 0.5245, 0.806], ["O", 0.0761, 0.0198, 0.6347], ["O", 0.8893, 0.0353, 0.4075], ["O", 0.829, 0.9623, 0.6962], ["O", 0.1883, 0.3346, 0.9778], ["O", 0.6519, 0.6839, 0.942], ["Ca", 0.7022, 0.0202, 0.0694], ["O", 0.2697, 0.5988, 0.0896], ["O", 0.8554, 0.9581, 0.9385], ["O", 0.4359, 0.6116, 0.6421], ["O", 0.2514, 0.607, 0.3255], ["O", 0.2907, 0.3405, 0.508], ["Y", 0.5414, 0.3156, 0.8775], ["Y", 0.3803, 0.2425, 0.3672], ["Y", 0.6956, 0.101, 0.3532], ["Y", 0.0565, 0.6357, 0.6949], ["O", 0.3179, 0.8277, 0.5361], ["Ca", 0.0429, 0.3641, 0.8326], ["Y", 0.8922, 0.4924, 0.2211], ["O", 0.854, 0.5382, 0.0387], ["Ca", 0.7947, 0.1425, 0.8283], ["O", 0.4281, 0.9462, 0.7035], ["Ca", 0.7357, 0.8309, 0.8387], ["O", 0.94, 0.4806, 0.6973], ["Ca", 0.8054, 0.5705, 0.8106], ["Y", 0.9613, 0.1913, 0.3161], ["O", 0.4169, 0.4339, 0.8033], ["Y", 0.3955, 0.5139, 0.2168], ["O", 0.0515, 0.8487, 0.0819], ["O", 0.9265, 0.7297, 0.8325], ["O", 0.158, 0.7924, 0.7544], ["O", 0.3232, 0.0693, 0.4398], ["O", 0.6831, 0.424, 0.5545], ["O", 0.3316, 0.1663, 0.1956], ["Y", 0.1695, 0.7246, 0.2029], ["O", 0.9494, 0.2058, 0.9339], ["O", 0.6632, 0.1989, 0.9954], ["O", 0.4108, 0.1685, 0.9381], ["Y", 0.6553, 0.5213, 0.0482], ["Y", 0.1653, 0.4581, 0.4171], ["Ca", 0.9194, 0.7194, 0.0251], ["O", 0.1288, 0.0007, 0.9003], ["Y", 0.3404, 0.7747, 0.7101], ["O", 0.3165, 0.8482, 0.1188], ["O", 0.0934, 0.1008, 0.1929], ["Y", 0.1747, 0.2734, 0.1471]]}, "run_times": ["r²SCAN and HSE06 on the channel's crystal in our DFT code (4 atoms): 11 s on 16 vCPUs (Intel Xeon).", "melt, quench and vibrations of the glass with PET-MAD, 6 runs (99 atoms): 1,922 to 2,424 s each on 4 vCPUs (AMD EPYC).", "r²SCAN relaxation of the glass in our DFT code, 6 runs (99 atoms): 143 to 501 s each on 16 vCPUs (AMD EPYC).", "levels of the glass in our DFT code, once with HSE06 and twice with dielectric-dependent PBE0, 6 runs (99 atoms): 235 to 423 s each on 16 vCPUs (AMD EPYC, Intel Xeon).", "melt and quench of the insulator on the channel with PET-MAD, 10 runs (285 atoms): 767 to 13,696 s each on 16 vCPUs (AMD EPYC, Intel Xeon).", "r²SCAN relaxation of the stack in our DFT code, 10 runs (375 atoms): 377 to 1,070 s each on 16 vCPUs (AMD EPYC, Intel Xeon)."]}